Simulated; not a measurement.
{"material": "amorphous SiO₂/largely crystalline HfO₂ with an oxide layer of 50% Dy and 50% Sn", "family": "dipole layers between amorphous silica and largely crystalline hafnia", "design": {"dopant": "Sn", "codopant": "Dy", "share": 50}, "added_cations_1e14_per_cm2": {"Dy": 3.63, "Sn": 3.63}, "method": "Learned potentials made this structure. NEP89 quenched the two films, and PET-MAD relaxed them, and then, with every mass set to 25 u, melted the middle of the stack at 5000 K, held it at 3200 K for 4.5 ps, cooled it to 1400 K in 9 ps and then to 100 K, and relaxed it. r²SCAN in our DFT code at 500 eV (PAW, Γ point, dipole correction) then relaxed it for up to 12 steps, towards 0.12 eV/Å. Atoms tagged 0 stayed where the potentials put them, and those tagged 2 moved as one body. The undoped stacks' and crystalline oxides' values were calculated beforehand in our DFT code, with the same PAW files. A threshold shift is the vacuum step of a blank, which is the same stack with a layer of HfO₂, less this stack's. The learned potential is poor for open 4f shells, so it melted Y in place of Dy, and only the DFT relaxation tells the two apart. There Dy is trivalent, with its 4f electrons held in the core, so their levels are left out of the gap.", "check_against_measurements": "This method missed its check: for six elements, differences between mean shifts were 0.32 V off, where 0.25 was allowed and predicting no change gives 0.44. That supports a large change's direction, and not its size. The other quantities are unchecked. Measured with Dy alone, in other stacks: about −0.25 V from a 1 nm cap, of which an unknown share reached the interface (Van Elshocht et al., Journal of Vacuum Science and Technology B 27, 209, 2009). No measured shift was compared for Sn.", "limits": "There is no silicon channel, gate metal or fixed charge, and the layer was put at the interface by hand. The potentials have no explicit long-range electrostatics. PET-MAD's energies favour large dipoles more than r²SCAN's do, so it probably exaggerates differences between layers. The slab's free faces can set its gap. The melt's height is fixed by an assumed volume for each oxide, which the added thickness mostly repeats.", "note": "This is one small glass. Its step scatters from glass to glass by 0.6 to 1.2 V, depending on the layer, so only the mean of many is a prediction. A state's shares are as our DFT code divides it among the atoms, and another division would give other shares.", "caution": "Some of these results are doubtful; see the notes after them.", "zero_of_the_shifts": "The blank only adds HfO₂ to HfO₂, which should shift nothing, yet its vacuum step lies 0.26 ± 0.05 V from that of the stack with no layer, for an unknown cause. So the zero of these shifts is unsure by about that much, and those from the blank were mostly more negative than the measured ones. This layer's mean shift is negative from the blank and positive from the stack with no layer, so the calculation doesn't show which way it moves a threshold.", "threshold_shift_of_all_cells_V": {"mean": -0.231, "standard_error": 0.069, "cells": 121, "mean_from_the_stack_with_no_layer": 0.03}, "left_out_of_the_mean_because": "the gap was under 0.2 eV", "r2SCAN": {"vacuum_step_hafnia_less_silica_eV": -1.317, "slab_gap_eV": 0.029, "highest_filled_state_shares": {"O": 0.94, "Si": 0.05, "Hf": 0.0, "Sn": 0.01, "Dy": 0.0}, "lowest_empty_state_shares": {"O": 0.55, "Si": 0.02, "Hf": 0.0, "Sn": 0.42, "Dy": 0.01}, "threshold_shift_V": -0.323, "largest_force_left_eV_per_angstrom": 0.423, "dopants": {"Dy": {"effective_coordination_number": 6.07, "oxygen_bond_angstrom": 2.298, "share_of_its_oxygens_on_Si": 0.29, "share_of_its_oxygens_on_Hf": 0.62}, "Sn": {"effective_coordination_number": 4.46, "oxygen_bond_angstrom": 2.022, "share_of_its_oxygens_on_Si": 0.53, "share_of_its_oxygens_on_Hf": 0.27}}, "Si_O_Si_bridges": 41, "oxygens_on_one_Si": 14, "O_O_bonds": 0}, "structure_from_the_learned_potentials": {"cell_angstrom": [10.5, 10.5, 29.0], "elements": "O O Si O Si O Si O O O O Si O Si O O Si O O O O O O Si O O O O Si O O O Si Si Si O O Si O O Si O Si O O Si Si O O Si O Si Si O Si Si O O O O O O O O O O O Si O O Si Si O O Hf Hf O O O Hf Hf O O O O Hf Hf O Hf O Hf Hf O O O O O O O Hf Hf O O O O O O O O O Hf Hf O O O Hf Hf O O Hf O Hf O O O O Hf O Hf Hf O Hf Hf O O O O O Hf O Hf O O O Sn O O O Dy Sn O O Sn O Sn Dy O O O Dy O O Dy O O O", "tags": "0000110011101101010100000011000010000101101100111010111101000110010010101112212211121221222121112122111121111221121212222122211122211222121212211111111111111111111111", "positions_angstrom": [[2.664, 7.051, 7.395], [5.564, 3.476, 7.866], [6.219, 0.589, 6.896], [2.446, 10.055, 8.806], [3.736, 4.112, 16.115], [0.32, 9.951, 12.879], [6.163, 3.412, 6.366], [1.375, 8.033, 5.362], [8.478, 9.098, 11.853], [7.477, 7.103, 10.269], [4.68, 8.193, 15.043], [8.824, 4.387, 7.184], [6.0, 8.133, 12.101], [5.673, 2.796, 11.307], [7.292, 1.156, 8.008], [0.038, 7.612, 11.732], [5.41, 6.345, 5.872], [4.176, 7.088, 9.705], [6.736, 7.254, 5.563], [8.651, 1.184, 10.335], [0.376, 8.959, 7.613], [8.032, 5.595, 7.864], [9.531, 3.603, 8.424], [0.558, 3.048, 8.446], [3.46, 4.846, 8.444], [6.916, 9.828, 6.162], [7.1, 3.387, 11.811], [4.698, 3.628, 10.284], [0.179, 8.973, 6.015], [4.008, 6.889, 5.178], [3.392, 2.081, 8.466], [5.607, 4.732, 5.548], [0.646, 3.948, 11.31], [7.649, 8.38, 6.354], [3.836, 6.4, 8.322], [9.908, 4.815, 6.043], [5.872, 1.86, 5.899], [10.084, 9.187, 11.667], [5.21, 6.528, 7.471], [1.579, 7.746, 9.66], [8.265, 3.853, 12.846], [7.77, 8.082, 7.964], [7.166, 8.532, 11.036], [9.798, 6.687, 9.293], [9.162, 8.438, 5.716], [3.307, 0.58, 7.844], [8.241, 6.844, 8.873], [4.229, 5.925, 12.451], [9.64, 3.931, 11.892], [0.934, 4.253, 5.938], [7.704, 5.205, 13.567], [4.21, 3.451, 8.73], [7.278, 0.764, 9.67], [4.741, 2.717, 12.655], [1.111, 9.18, 9.039], [0.656, 10.277, 14.436], [0.987, 2.714, 5.316], [1.688, 3.548, 12.55], [1.383, 4.032, 7.467], [1.86, 5.415, 5.304], [4.829, 0.07, 7.592], [0.972, 3.002, 10.015], [5.991, 1.473, 10.439], [2.594, 0.757, 6.389], [7.766, 3.491, 6.384], [0.571, 1.395, 14.649], [0.278, 0.039, 5.508], [2.464, 6.873, 5.775], [6.837, 9.678, 9.937], [0.528, 1.597, 7.698], [0.467, 6.823, 10.395], [1.073, 1.298, 6.168], [0.001, 5.203, 18.368], [7.523, 2.07, 17.808], [8.823, 5.19, 19.633], [2.447, 8.687, 23.401], [0.977, 8.69, 22.008], [7.547, 7.239, 15.313], [8.947, 8.698, 21.8], [2.449, 1.685, 23.401], [0.755, 7.083, 18.005], [7.479, 10.345, 16.258], [7.521, 5.272, 17.961], [1.301, 10.438, 23.822], [7.573, 3.515, 19.9], [2.448, 5.183, 23.399], [10.365, 3.436, 22.286], [2.293, 3.496, 19.825], [7.702, 5.188, 23.385], [3.746, 6.936, 23.771], [5.111, 6.937, 22.295], [3.488, 1.668, 19.702], [3.745, 10.436, 23.776], [7.484, 8.38, 18.04], [9.867, 9.885, 15.365], [2.208, 9.027, 17.907], [8.948, 1.687, 21.803], [7.638, 10.481, 19.677], [0.98, 5.186, 22.002], [5.109, 10.437, 22.298], [3.448, 5.136, 19.658], [2.678, 4.26, 17.376], [4.813, 10.314, 20.136], [4.804, 8.466, 18.026], [3.694, 8.691, 21.815], [4.234, 5.239, 14.978], [10.093, 7.059, 20.081], [4.838, 3.448, 20.146], [4.914, 1.677, 18.345], [6.223, 8.688, 22.002], [5.112, 3.436, 22.295], [8.561, 8.59, 16.286], [10.111, 3.326, 20.019], [6.225, 1.685, 22.009], [2.777, 3.301, 14.938], [10.366, 6.938, 22.284], [3.538, 8.692, 19.654], [8.998, 6.94, 23.753], [6.555, 10.435, 23.82], [7.7, 8.689, 23.387], [8.951, 5.189, 21.8], [6.173, 6.87, 18.606], [1.301, 3.437, 23.822], [8.996, 10.44, 23.764], [3.697, 1.684, 21.815], [2.31, 10.385, 20.075], [0.911, 10.475, 18.647], [4.85, 7.01, 20.209], [7.703, 1.686, 23.391], [10.363, 10.44, 22.288], [3.745, 3.433, 23.771], [8.734, 8.69, 19.73], [8.645, 1.771, 19.622], [6.225, 5.188, 22.001], [6.556, 3.441, 23.816], [1.304, 6.935, 23.816], [2.364, 6.839, 19.452], [8.996, 3.439, 23.756], [0.879, 3.295, 18.221], [3.697, 5.183, 21.815], [6.043, 3.435, 18.344], [0.979, 1.688, 22.006], [6.557, 6.939, 23.815], [7.569, 6.88, 20.053], [0.731, 3.36, 14.525], [5.138, 3.426, 16.503], [10.109, 10.426, 20.221], [9.856, 7.026, 16.523], [8.912, 5.346, 15.543], [3.604, 4.225, 13.218], [4.941, 5.29, 18.312], [2.074, 6.796, 16.562], [3.109, 8.363, 16.102], [1.105, 5.42, 10.81], [3.827, 7.823, 11.523], [6.189, 10.432, 18.038], [0.122, 9.744, 10.21], [10.058, 8.924, 18.132], [8.728, 2.926, 14.15], [5.869, 6.76, 13.964], [10.042, 1.475, 18.098], [2.075, 1.574, 18.154], [8.902, 1.498, 15.978], [2.007, 9.614, 14.973], [10.34, 3.372, 16.388], [0.148, 5.179, 14.324]]}, "structure_after_r2SCAN": {"cell_angstrom": [10.5, 10.5, 29.0], "elements": "O O Si O Si O Si O O O O Si O Si O O Si O O O O O O Si O O O O Si O O O Si Si Si O O Si O O Si O Si O O Si Si O O Si O Si Si O Si Si O O O O O O O O O O O Si O O Si Si O O Hf Hf O O O Hf Hf O O O O Hf Hf O Hf O Hf Hf O O O O O O O Hf Hf O O O O O O O O O Hf Hf O O O Hf Hf O O Hf O Hf O O O O Hf O Hf Hf O Hf Hf O O O O O Hf O Hf O O O Sn O O O Dy Sn O O Sn O Sn Dy O O O Dy O O Dy O O O", "tags": "0000110011101101010100000011000010000101101100111010111101000110010010101112212211121221222121112122111121111221121212222122211122211222121212211111111111111111111111", "positions_angstrom": [[2.664, 7.051, 7.395], [5.564, 3.476, 7.866], [6.219, 0.589, 6.896], [2.446, 10.055, 8.806], [3.844, 4.154, 15.846], [0.427, 9.896, 12.657], [6.163, 3.412, 6.366], [1.375, 8.033, 5.362], [8.425, 9.102, 11.857], [7.583, 7.094, 10.253], [4.153, 8.055, 13.813], [8.824, 4.387, 7.184], [5.959, 8.102, 11.932], [5.726, 2.79, 11.214], [7.292, 1.156, 8.008], [-0.084, 7.56, 11.644], [5.41, 6.345, 5.872], [4.215, 7.218, 9.667], [6.736, 7.254, 5.563], [8.665, 1.16, 10.348], [0.376, 8.959, 7.613], [8.032, 5.595, 7.864], [9.531, 3.603, 8.424], [0.558, 3.048, 8.446], [3.46, 4.846, 8.444], [6.916, 9.828, 6.162], [7.108, 3.568, 11.512], [4.642, 3.588, 10.288], [0.179, 8.973, 6.015], [4.008, 6.889, 5.178], [3.392, 2.081, 8.466], [5.607, 4.732, 5.548], [0.698, 3.96, 11.201], [7.649, 8.38, 6.354], [3.836, 6.4, 8.322], [9.908, 4.815, 6.043], [5.872, 1.86, 5.899], [10.029, 9.152, 11.564], [5.21, 6.528, 7.471], [1.635, 7.801, 9.732], [8.274, 3.918, 12.587], [7.77, 8.082, 7.964], [7.192, 8.532, 10.932], [9.883, 6.694, 9.16], [9.162, 8.438, 5.716], [3.307, 0.58, 7.844], [8.303, 6.846, 8.826], [4.372, 5.723, 12.097], [9.679, 3.898, 11.703], [0.934, 4.253, 5.938], [7.808, 5.343, 13.27], [4.21, 3.451, 8.73], [7.312, 0.759, 9.635], [4.908, 2.671, 12.624], [1.11, 9.188, 9.017], [0.693, 10.342, 14.191], [0.987, 2.714, 5.316], [1.791, 3.538, 12.368], [1.383, 4.032, 7.467], [1.86, 5.415, 5.304], [4.829, 0.07, 7.592], [1.043, 2.973, 9.97], [6.022, 1.443, 10.404], [2.594, 0.757, 6.389], [7.766, 3.491, 6.384], [0.493, 1.458, 14.242], [0.278, 0.039, 5.508], [2.464, 6.873, 5.775], [6.865, 9.671, 9.856], [0.528, 1.597, 7.698], [0.477, 6.825, 10.331], [1.073, 1.298, 6.168], [-0.027, 5.17, 17.789], [7.439, 1.925, 17.277], [8.813, 5.145, 19.074], [2.432, 8.624, 22.795], [0.962, 8.627, 21.401], [7.148, 7.075, 15.434], [8.932, 8.635, 21.194], [2.434, 1.622, 22.794], [0.728, 7.054, 17.421], [7.377, 10.26, 15.626], [7.548, 5.128, 17.36], [1.286, 10.376, 23.215], [7.56, 3.448, 19.333], [2.433, 5.12, 22.792], [10.35, 3.374, 21.679], [2.249, 3.415, 19.358], [7.687, 5.126, 22.779], [3.731, 6.873, 23.164], [5.096, 6.875, 21.689], [3.413, 1.614, 19.128], [3.73, 10.373, 23.17], [7.333, 8.491, 17.584], [9.896, 9.911, 15.072], [2.05, 8.872, 17.422], [8.933, 1.625, 21.197], [7.574, 10.46, 19.166], [0.965, 5.123, 21.396], [5.094, 10.374, 21.691], [3.427, 5.058, 19.038], [2.726, 4.255, 17.055], [4.788, 10.166, 19.435], [4.6, 8.391, 17.077], [3.679, 8.628, 21.209], [4.288, 5.286, 14.685], [10.054, 7.021, 19.478], [4.818, 3.436, 19.54], [4.83, 1.664, 17.783], [6.208, 8.626, 21.395], [5.097, 3.374, 21.688], [8.494, 8.59, 15.901], [10.08, 3.283, 19.472], [6.21, 1.623, 21.402], [2.847, 3.311, 14.708], [10.352, 6.875, 21.677], [3.468, 8.619, 19.057], [8.983, 6.878, 23.147], [6.54, 10.372, 23.213], [7.685, 8.626, 22.78], [8.936, 5.127, 21.194], [6.199, 6.786, 17.848], [1.286, 3.375, 23.215], [8.982, 10.377, 23.157], [3.682, 1.621, 21.208], [2.269, 10.334, 19.486], [0.85, 10.41, 18.068], [4.883, 7.02, 19.474], [7.688, 1.624, 22.784], [10.348, 10.377, 21.682], [3.73, 3.37, 23.164], [8.652, 8.645, 19.195], [8.604, 1.684, 19.093], [6.21, 5.126, 21.394], [6.541, 3.378, 23.21], [1.289, 6.872, 23.21], [2.334, 6.745, 18.88], [8.981, 3.376, 23.15], [0.815, 3.229, 17.816], [3.682, 5.121, 21.208], [6.05, 3.365, 17.829], [0.964, 1.626, 21.4], [6.542, 6.876, 23.208], [7.536, 6.777, 19.357], [0.845, 3.388, 14.313], [5.221, 3.332, 15.949], [10.067, 10.356, 19.627], [9.822, 7.033, 15.906], [8.871, 5.222, 15.318], [3.665, 4.124, 13.0], [4.92, 5.228, 17.604], [2.057, 6.735, 15.963], [3.125, 8.307, 15.583], [1.156, 5.436, 10.725], [4.0, 7.616, 11.593], [6.142, 10.467, 17.489], [0.001, 9.696, 10.096], [9.905, 8.878, 17.56], [8.475, 2.974, 13.898], [5.972, 6.542, 13.732], [9.979, 1.422, 17.568], [2.003, 1.532, 17.594], [8.8, 1.465, 15.492], [2.085, 9.839, 14.804], [10.261, 3.352, 16.002], [0.132, 5.122, 13.987]]}, "notes_on_the_results": {"known_limit": "Where our DFT code holds a lanthanide's 4f shell in the core, it uses pslibrary's PAW files with an added f projector. That projector was set by agreement with VASP, so a repeat in VASP isn't wholly independent. "}, "run_times": ["melt and quench of 2 cells with the learned potential PET-MAD, 64 runs (166 atoms): 2,540 to 7,335 s each on 4 vCPUs (AMD EPYC, Intel Xeon).", "r²SCAN relaxation in our DFT code, 127 runs (166 atoms): 110 to 2,167 s each on 16 vCPUs (AMD EPYC, Intel Xeon).", "HSE06 single point in our DFT code, 3 runs (166 atoms): 571 to 743 s each on 16 vCPUs (AMD EPYC)."]}